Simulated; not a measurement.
{"formula": "Rb2KIrBr6", "space_group": "Fm-3m", "property": "spin–orbit splittings at the band edges", "method": {"name": "r²SCAN with spin–orbit coupling", "program": "dft", "known_error": "In our tests on 11 semiconductors with no atom heavier than tellurium, r²SCAN's split-off energies were typically 5% under the measured ones (in Carrier and Wei, arXiv:cond-mat/0403409), while its gaps are usually too narrow, and its spin splittings have had only one test against measurement (Sakano et al., arXiv:1205.3005)."}, "notes": ["The bands, and so the gap, were made self-consistent with spin–orbit coupling, with no atom moved.", "The crystal has an inversion, which with time reversal keeps every level twofold, so no band's spins are split.", "The remaining notes are on the crystal's structure and ground state.", "In our tests on compounds of Rh, Ir, Pd, Pt or Au with oxygen or a halogen, the gap in r²SCAN+rVV10 was typically 30 to 50% narrower than HSE06's, which may itself be too wide.", "With spin–orbit coupling a gap in r²SCAN+rVV10 is usually too narrow, so it needn't be nearer the real one than the gap without."], "structure": {"cell": {"a": 10.989}, "sites": [["Rb", "8c", 0.25, 0.25, 0.25], ["K", "4a", 0, 0, 0], ["Ir", "4b", 0.5, 0.5, 0.5], ["Br", "24e", 0.274, 0, 0]], "relaxed_in": "r²SCAN+rVV10", "starting_structure": "a calculated one from the Open Quantum Materials Database"}, "values": {"r²SCAN_gap_without_the_coupling_eV": 2.02, "r²SCAN_gap_with_the_coupling_eV": 1.79, "valence_top_at": "X", "conduction_bottom_at": "X", "valence_spin_splitting_meV": 0, "valence_spin_splitting_coefficient_α_eV_Å": 0, "conduction_spin_splitting_meV": 0, "conduction_spin_splitting_coefficient_α_eV_Å": 0}, "ground_state": {"method": "r²SCAN+rVV10", "program": "dft", "energy_above_hull_meV_per_atom": 47, "magnetic_order": "none"}, "notes_on_the_results": {"notes": ["Without the coupling, the valence edge at X has three levels within 473 meV. With it, the second pair of levels there lies 523 meV lower than the first, and the third 878 meV lower. The closest fit to one threefold level has a split-off energy of 612 meV, with the reverse of the coupling's sign in p orbitals. That doesn't count as a value, since levels so far apart may be unrelated, and fit by chance.", "Without the coupling, the conduction edge isn't a threefold level that lies clear of the other bands, so it gets no split-off energy."]}, "run_times": {"this_property": ["r²SCAN single point, 2 runs (10 atoms): 6 s (3×3×3 k-mesh) and 7 s (5×5×5 k-mesh) on 4 vCPUs (Intel Xeon).", "r²SCAN single point with band energies, 2 runs (10 atoms, 3×3×3 k-mesh): 8 s (bands at 3 k-points) and 11 s (bands at 22 k-points) on 4 vCPUs (Intel Xeon).", "r²SCAN+SOC single point with band energies (10 atoms, 3×3×3 k-mesh, with a search for the band edges over many further k-points): 11 s on 16 vCPUs (Intel Xeon).", "Together these used 5.1 vCPU-minutes."]}}